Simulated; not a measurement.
{"formula": "HfO2", "space_group": "P4_2/nmc", "property": "a dopant's or impurity's charge states, levels and formation energy", "of": {"defect": "In on Hf's site"}, "series": ["Guests on Hf's site in HfO2 (P4_2/nmc)", "In on Hf's site in different crystals"], "results": {"r²SCAN": {"method": {"name": "r²SCAN supercell at one k-point, searched from several starting structures in PBEsol, corrected for its size, and set against HSE06's band edges, with the energies of the states that are stable or nearly so from a larger supercell of 144 atoms", "program": "VASP 6.6.1 for the supercells and the alignment of the band edges, and our DFT code for the host's permittivities, gap in HSE06 and competing phases, with our own scripts for the search, the relaxations and the size correction", "known_error": "As it's run here, 23 levels of single acceptors were 0.20 eV from measured ones on average, or 48% of their mean depth, and mostly too deep. It gave no value for 1 more, which may be the harder ones. The tests of the method as it's run here weren't blind: the calculation, and our rules for which values count, were refined after results on those cases had been seen, though nothing was fitted to them. With earlier builds and no larger supercell, a blind test missed our pass mark on 15 acceptors, whose depths were 0.20 eV from measured ones on average (75% of the mean depth), and mostly too large. Formation energies were checked only for 8 interstitial 3d metals in Si, and were 0.43 eV (16%) from measured ones on average, and mostly too low.", "formation_energies": "They are VASP's, all lowered by 0.23 eV, which is our DFT code's difference from it on single points at a charge of −1, each with its own elements. That is because VASP's PAW files here are lighter. At a charge of −3 the shifted energy still lies about 0.23 eV below our DFT code's."}, "values": {"host_band_gap_in_HSE06_eV": 6.37, "stable_charges": [1, -1, -3], "further_charges_may_be_stable": true, "transition_levels": [{"charges": "+1/-1", "rests_on": "a bond between the host's own O atoms, which the guest hardly binds or doesn't bind, in the structure that was found", "above_valence_band_eV": 1.37, "below_conduction_band_eV": 5.0}, {"charges": "-1/-3", "above_valence_band_eV": 5.3, "below_conduction_band_eV": 1.06}], "formation_energy_with_fermi_level_at_valence_band_top_eV": {"+1": 0.24, "0": 2.14, "-1": 2.98, "-2": 8.59, "-3": 13.58}, "formation_energy_with_fermi_level_in_mid_gap_eV": -0.21, "growth_for_these_energies": {"favours_the_defect": "most", "chemical_potentials_from_elements_at_0_K_eV": {"In": -2.98, "Hf": -9.07}, "in_equilibrium_with": ["O₂ gas at 1000 K and 1 bar", "solid In₂O₃ from the Materials Project"]}}, "bader_charges": {"method": "Bader's partition of r²SCAN's density in our DFT code, on VASP's structures and spins, in units of e. They are usually much smaller than formal charges.", "by_the_cell's_charge": {"+1": {"guest": 2.04, "atom_that_it_replaces": 2.74, "nearest_neighbours": [{"element": "O", "count": 6, "mean_charge": -1.25, "in_the_perfect_crystal": -1.37}]}, "−1": {"guest": 2.02, "atom_that_it_replaces": 2.74, "nearest_neighbours": [{"element": "O", "count": 8, "mean_charge": -1.37, "in_the_perfect_crystal": -1.37}]}, "−3": {"guest": 0.89, "atom_that_it_replaces": 2.74, "nearest_neighbours": [{"element": "O", "count": 8, "mean_charge": -1.39, "in_the_perfect_crystal": -1.37}]}}}, "second_code": {"method": "Our DFT code repeated the stable states in r²SCAN as single points on VASP's structures and spins, with its own PAW files and its own energies of the elements. It then searched each for a lower electronic state, with the spin free and the atoms held. The structures, the band edges, any change in a larger supercell and any hydrogen-like estimate are taken from the first calculation, so those aren't checked.", "levels_above_valence_band": {"(+1/−1)": {"VASP_eV": 1.37, "dft_eV": 1.39, "difference_as_percent_of_the_gap": 0.3}, "(−1/−3)": {"VASP_eV": 5.3, "dft_eV": 5.42, "difference_as_percent_of_the_gap": 1.8}}, "formation_energy_from_the_elements_in_mid_gap": {"VASP_eV": 6.1, "dft_eV": 5.88, "difference_as_percent": -3.7}, "search_by_charge": {"+1": "It found no state more than 0.05 eV lower.", "−1": "It found no state more than 0.05 eV lower.", "−3": "It found no state more than 0.05 eV lower."}}, "g0w0": {"method": "Our DFT code ran G₀W₀ from r²SCAN, without spin–orbit coupling, on the host's own cell, with a k-mesh of 4×4×3, and on the defect's closed shells, with the supercell's 60 sites and one k-point. A closed shell's quasiparticle gives the level with the atoms held, and our own code corrects that for the cell's size, taking its charge as a point. VASP's energy of the relaxation that follows is added where an electron leaves, and subtracted where one arrives. A level that takes several electrons at once is the mean of its steps. These levels weren't converged in the cell's size or checked against measurements, and a d or f level can depend strongly on the functional from which G₀W₀ starts.", "host's_gap_eV": 6.73, "levels": {"(−1/−3)": {"r²SCAN's_level_as_percent_of_HSE06's_gap": 83, "G₀W₀'s_level_above_its_valence_band_eV": 5.52, "as_percent_of_its_gap": 82, "steps": [{"from_charge": -1, "to_charge": -2, "G₀W₀'s_level_with_the_atoms_held_eV": 6.72, "r²SCAN's_relaxation_energy_eV": 0.76, "change_in_a_larger_supercell_eV": 0.07}, {"from_charge": -3, "to_charge": -2, "G₀W₀'s_level_with_the_atoms_held_eV": 3.62, "r²SCAN's_relaxation_energy_eV": 1.22, "change_in_a_larger_supercell_eV": 0.18}]}}}}, "HSE06": {"method": {"name": "HSE06 supercell at one k-point, with the atoms relaxed from where r²SCAN left them after a search in PBEsol, and corrected for its size, with r²SCAN's changes of energy in a larger supercell of 144 atoms", "program": "Our DFT code, after the semilocal runs in VASP 6.6.1, with our own scripts for the search, the relaxations and the size correction", "known_error": "As it's run here, 22 levels of single acceptors were 0.12 eV from measured ones on average, or 29% of their mean depth. It gave no value for 2 more, which may be the harder ones. The tests of the method as it's run here weren't blind: the calculation, and our rules for which values count, were refined after results on those cases had been seen, though nothing was fitted to them."}, "values": {"host_band_gap_eV": 6.33, "stable_charges": [1, -1, -3], "further_charges_may_be_stable": true, "transition_levels": [{"charges": "+1/-1", "above_valence_band_eV": 1.53, "below_conduction_band_eV": 4.81}, {"charges": "-1/-3", "above_valence_band_eV": 5.46, "below_conduction_band_eV": 0.87}]}}, "DD-RSH-CAM": {"method": {"name": "DD-RSH-CAM supercell at one k-point, with the atoms relaxed from where r²SCAN left them after a search in PBEsol, and corrected for its size, with r²SCAN's changes of energy in a larger supercell of 144 atoms", "program": "Our DFT code, after the semilocal runs in VASP 6.6.1, with our own scripts for the search, the relaxations and the size correction", "known_error": "As it's run here, 20 levels of single acceptors were 0.53 eV from measured ones on average, or 122% of their mean depth, and mostly too deep. We count that as a miss. It gave no value for 4 more, which may be the harder ones. The tests of the method as it's run here weren't blind: the calculation, and our rules for which values count, were refined after results on those cases had been seen, though nothing was fitted to them."}, "values": {"host_band_gap_eV": 7.35, "stable_charges": [1, -1, -3], "further_charges_may_be_stable": true, "transition_levels": [{"charges": "+1/-1", "above_valence_band_eV": 2.2, "below_conduction_band_eV": 5.15}, {"charges": "-1/-3", "above_valence_band_eV": 6.13, "below_conduction_band_eV": 1.22}]}}}, "formation_energy_from_the_elements_in_mid_gap": {"about": "The guest comes from its element at 0 K, and any atom that it replaces returns to its own, so no compound limits their chemical potentials. The Fermi level is in the middle of HSE06's gap, and each method has its own lowest charge there. The elements have r²SCAN's structures and magnetic orders in each method, but for weak moments and moves worth under 0.05 eV, and any change that r²SCAN found in a larger supercell is added in each. Unless it's noted otherwise, the r²SCAN and rev-vdW-DF2 values are VASP's, shifted by our DFT code's difference from it on single points in r²SCAN. The HSE06 value comes from the same code and supercells as its levels, with no dispersion forces. The rev-vdW-DF2 value comes from single points in VASP on r²SCAN's structures and spins, at each charge within 0.5 eV of the lowest in r²SCAN. HSE06's and rev-vdW-DF2's formation energies haven't been checked against measurements. HSE06's value rests on elemental Hf, and a hybrid is poorly suited to a metal with partly filled d bands. The shift of VASP's values is 0.23 eV downwards.", "r²SCAN": {"program": "VASP, shifted towards our DFT code", "charge": -1, "energy_eV": 5.88}, "HSE06": {"program": "our DFT code", "charge": -1, "energy_eV": 6.15, "by_charge_with_fermi_level_at_valence_band_top_eV": {"+1": 6.26, "−1": 9.31, "−3": 20.24}}, "rev-vdW-DF2": {"program": "VASP, shifted towards our DFT code", "charge": -1, "energy_eV": 5.85}, "agreement": {"on_the_sign": "they agree", "spread_eV": 0.3, "spread_as_percent_of_the_mean_size": 5}}, "explaining_quantities": {"about": "These are for the first supercell, and the charges that came out stable, except those whose energy is only an estimate. Each functional relaxes from the last one's structure, and stops once it's predicted to gain under 8 meV more (16 in r²SCAN, after its first step), so distances may be a few hundredths of an Å off its own minimum, or still the last one's. One k-point can split bonds that should be equal, by as much as 6% for a soft centre in a narrow gap, and so a splitting of that size doesn't show a real distortion. A guest's move off its site may be false too. Orbitals are Kohn–Sham ones at the supercell's one k-point, which misses the band edges, and count from that functional's own valence-band top with no correction for the cell's charge, so they aren't transition levels. The nearest atoms needn't all be bonded.", "host_band_edges_on_r²SCAN's_structure_with_the_mean_potentials_aligned": {"r²SCAN": {"valence_band_top_eV": 0.0, "conduction_band_bottom_eV": 5.25}, "HSE06": {"valence_band_top_eV": -0.68, "conduction_band_bottom_eV": 5.68}}, "host_static_permittivity_in_r²SCAN_principal_values": [16.7, 175.3, 175.3], "r²SCAN": {"moments_and_shares": "within VASP's atomic spheres", "nearest_atoms_of_the_replaced_atom_Å": {"O": [2.05, 2.05, 2.05, 2.05, 2.39, 2.39, 2.39, 2.39]}, "by_charge": {"+1": {"nearest_atoms_Å": {"O": [2.09, 2.11, 2.12, 2.15, 2.39, 2.44, 2.58, 2.58]}, "guest_off_its_site_Å": 0.14, "largest_move_of_a_host_atom_Å": 1.18, "the_cell's_moment_μB": 0, "highest_filled_orbital": {"eV": -0.01, "percent_on_the_guest": 0}, "lowest_empty_orbital": {"eV": 4.14, "percent_on_the_guest": 4}}, "-1": {"nearest_atoms_Å": {"O": [2.11, 2.11, 2.11, 2.11, 2.48, 2.49, 2.5, 2.51]}, "guest_off_its_site_Å": 0.01, "largest_move_of_a_host_atom_Å": 0.13, "the_cell's_moment_μB": 0, "highest_filled_orbital": {"eV": -0.08, "percent_on_the_guest": 0}, "lowest_empty_orbital": {"eV": 5.21, "percent_on_the_guest": 22}}, "-3": {"nearest_atoms_Å": {"O": [2.48, 2.48, 2.48, 2.48, 2.6, 2.6, 2.6, 2.6]}, "guest_off_its_site_Å": 0.0, "largest_move_of_a_host_atom_Å": 0.44, "the_cell's_moment_μB": 0, "highest_filled_orbital": {"eV": 3.44, "percent_on_the_guest": 53}, "lowest_empty_orbital": {"eV": 5.15, "percent_on_the_guest": 0}}}}, "HSE06": {"moments_and_shares": "Hirshfeld's and Voronoi's, in our DFT code", "nearest_atoms_of_the_replaced_atom_Å": {"O": [2.06, 2.06, 2.06, 2.07, 2.38, 2.38, 2.38, 2.38]}, "by_charge": {"+1": {"nearest_atoms_Å": {"O": [2.09, 2.1, 2.14, 2.39, 2.44, 2.59, 2.6]}, "guest_off_its_site_Å": 0.14, "largest_move_of_a_host_atom_Å": 1.25, "the_cell's_moment_μB": 0, "highest_filled_orbital": {"eV": 0.01, "percent_on_the_guest": 0}, "lowest_empty_orbital": {"eV": 5.99, "percent_on_the_guest": 8}}, "-1": {"nearest_atoms_Å": {"O": [2.1, 2.1, 2.1, 2.1, 2.48, 2.48, 2.5, 2.51]}, "guest_off_its_site_Å": 0.01, "largest_move_of_a_host_atom_Å": 0.14, "the_cell's_moment_μB": 0, "highest_filled_orbital": {"eV": -0.06, "percent_on_the_guest": 0}, "lowest_empty_orbital": {"eV": 6.33, "percent_on_the_guest": 14}}, "-3": {"nearest_atoms_Å": {"O": [2.48, 2.48, 2.49, 2.49, 2.59, 2.59, 2.6, 2.6]}, "guest_off_its_site_Å": 0.0, "largest_move_of_a_host_atom_Å": 0.43, "the_cell's_moment_μB": 0, "highest_filled_orbital": {"eV": 3.83, "percent_on_the_guest": 45}, "lowest_empty_orbital": {"eV": 6.28, "percent_on_the_guest": 1}}}}, "DD-RSH-CAM": {"moments_and_shares": "Hirshfeld's and Voronoi's, in our DFT code", "nearest_atoms_of_the_replaced_atom_Å": {"O": [2.06, 2.06, 2.06, 2.06, 2.38, 2.38, 2.38, 2.39]}, "by_charge": {"+1": {"nearest_atoms_Å": {"O": [2.09, 2.1, 2.14, 2.39, 2.45, 2.6, 2.6]}, "guest_off_its_site_Å": 0.14, "largest_move_of_a_host_atom_Å": 1.26, "the_cell's_moment_μB": 0, "highest_filled_orbital": {"eV": -0.01, "percent_on_the_guest": 0}, "lowest_empty_orbital": {"eV": 7.11, "percent_on_the_guest": 12}}, "-1": {"nearest_atoms_Å": {"O": [2.1, 2.1, 2.1, 2.1, 2.48, 2.49, 2.5, 2.51]}, "guest_off_its_site_Å": 0.01, "largest_move_of_a_host_atom_Å": 0.13, "the_cell's_moment_μB": 0, "highest_filled_orbital": {"eV": -0.07, "percent_on_the_guest": 0}, "lowest_empty_orbital": {"eV": 7.35, "percent_on_the_guest": 15}}, "-3": {"nearest_atoms_Å": {"O": [2.49, 2.49, 2.49, 2.49, 2.6, 2.6, 2.6, 2.6]}, "guest_off_its_site_Å": 0.0, "largest_move_of_a_host_atom_Å": 0.44, "the_cell's_moment_μB": 0, "highest_filled_orbital": {"eV": 4.14, "percent_on_the_guest": 46}, "lowest_empty_orbital": {"eV": 7.26, "percent_on_the_guest": 1}}}}}, "structure": {"host": {"relaxed_in": "r²SCAN", "relaxed_by": "our DFT code", "origin_choice": 2, "cell": {"a": 3.576, "c": 5.202}, "sites": [["Hf", "2a", 0.75, 0.25, 0.75], ["O", "4d", 0.25, 0.25, 0.0538]], "starting_structure": "a calculated one from the Materials Project"}, "defect_in_r²SCAN": {"supercell_vectors_Å": [[3.576, 7.153, -5.202], [3.576, 7.153, 5.202], [7.153, -3.576, -5.202]], "the_16_nearest_atoms_from_the_guest_by_charge_Å": {"+1": [["O", -0.12, 1.82, 1.02], ["O", 1.76, 0.08, -1.16], ["O", -0.15, -1.82, 1.08], ["O", -1.91, 0.03, -0.99], ["O", 1.85, -0.06, 1.51], ["O", -0.1, -1.83, -1.6], ["O", -2.04, 0.07, 1.58], ["O", -0.07, 2.01, -1.62], ["O", -1.9, 0.05, -2.47], ["Hf", 1.68, 1.71, 2.52], ["Hf", 1.67, -1.59, -2.62], ["Hf", -0.13, -3.5, -0.08], ["Hf", 3.51, -0.01, -0.02], ["Hf", 1.71, -1.82, 2.59], ["Hf", -0.07, 3.61, -0.04], ["Hf", -1.88, -1.73, 2.58]], "-1": [["O", -1.81, 0.0, -1.08], ["O", 1.81, 0.01, -1.08], ["O", 0.0, 1.83, 1.06], ["O", 0.0, -1.82, 1.07], ["O", 1.9, 0.0, 1.6], ["O", -1.9, 0.0, 1.6], ["O", 0.0, -1.9, -1.62], ["O", 0.0, 1.92, -1.63], ["Hf", 3.55, -0.01, 0.0], ["Hf", -0.01, -3.55, -0.03], ["Hf", -3.55, 0.01, 0.0], ["Hf", 0.0, 3.56, -0.03], ["Hf", 1.75, 1.79, 2.6], ["Hf", -1.77, -1.78, 2.6], ["Hf", 1.78, -1.75, -2.62], ["Hf", 1.79, -1.79, 2.59]], "-3": [["O", 0.05, -2.13, 1.27], ["O", -0.05, 2.13, 1.27], ["O", -2.14, -0.05, -1.26], ["O", 2.14, 0.05, -1.26], ["O", -2.0, -0.01, 1.65], ["O", 2.0, 0.01, 1.65], ["O", 0.0, 2.01, -1.65], ["O", 0.01, -2.01, -1.65], ["Hf", -0.05, -3.56, -0.13], ["Hf", 0.05, 3.57, -0.13], ["Hf", -3.57, 0.05, 0.14], ["Hf", 3.57, -0.05, 0.14], ["Hf", -1.79, 1.64, -2.66], ["Hf", -1.65, -1.79, 2.66], ["Hf", 1.79, -1.64, -2.66], ["Hf", 1.65, 1.79, 2.66]]}}}, "notes": {"on all the methods": ["Charges from +1 to −3 were calculated, in a supercell of 60 atoms whose images lie 9.5 Å apart. There, at one mean-value k-point, away from Γ, VASP relaxed 91 defect structures with PBEsol, and then, with r²SCAN, the best at each charge that the defect held. A relaxation stops, often at its first step in the second functional, once it is predicted to gain under 4 meV more in the first or 8 meV in the second (16 after its first step), and that gain is counted. One that runs out of steps may have up to 50 meV left. The size correction (after Kumagai and Oba) uses a static permittivity of 17 to 175 by axis. Of the structures in PBEsol, 44 began from random distortions, at charges of +1, 0, −1, −2 and −3, and 22 of these came to no usable end. Where PBEsol left other forms near the best there, the lowest few were relaxed in r²SCAN too. Next, three in PBEsol began from the best structure of a nearby charge. Last, at +1, ten in PBEsol began with two of the host's O atoms joined, which led to a lower state at a charge of +1. That stage, with its finds carried to nearby charges, lowered the first supercell's own state by 0.28 eV at +1.", "This In has no valence electron left to give once the defect's charge is −1, so at +1 the further holes are on the host's atoms.", "Only the nearest neighbours are listed, so longer bonds may be left out.", "Every value leaves out spin–orbit coupling, which in r²SCAN hardly changes the host's gap.", "The host was relaxed with its symmetry kept. On a coarser k-mesh that both codes took, VASP's gap with the supercell's PAW files differs from our DFT code's in HSE06 by −0.059 eV (−0.9%), and in DD-RSH-CAM by −0.156 eV (−2.1%). The conduction-band bottom is set by our DFT code's gap, so depths below it from VASP's cells would change by as much against VASP's own.", "DD-RSH-CAM's share of exact exchange comes from the electronic permittivity in r²SCAN, and wasn't made self-consistent. Fitted to the screening in the random-phase approximation on r²SCAN's bands, its inverse range is 1.53 Å⁻¹.", "The search can still miss a lower structure. In 91 settled defects of a random sample, twelve further random starting structures at each charge that they held lowered the least energy at some Fermi level by over 0.1 eV in 11, in r²SCAN's first supercell. The median of those falls was 0.4 eV (17% of the gap), and the largest 1.9 eV. Counting unstable charges too, 27 of 424 states fell by over 0.1 eV. This record's values include no such further random structures.", "At a charge of +1, the search's last stage replaced its earlier state, for a gain of under 0.5 eV. That earlier state could still be the lower in a larger supercell or a hybrid.", "To scale any error here, 0.1 eV is 1.6% of this crystal's gap in HSE06. The tests and other runs of ours that the methods' notes cite mostly used earlier builds of the programs."], "on r²SCAN": ["Aligned by the mean electrostatic potential, HSE06's valence-band top lies 0.68 eV below r²SCAN's, and its conduction-band bottom 0.43 eV above r²SCAN's, whose gap is 5.25 eV with the supercell's settings. Unless it is said below, a deep level stays put while those edges move, so its depth changes by that edge's shift.", "With r²SCAN, VASP also relaxed the states that are stable or nearly so in a larger supercell, of 144 atoms whose images lie 12.6 Å apart, and corrected them likewise. That changed their energies by −0.18 eV at +1, −0.11 eV at 0, +0.02 eV at −1, +0.08 eV at −2 and +0.26 eV at −3. The results include those changes, while the structures are the first cell's. Any other charge takes the change of the nearest one that was repeated. Counting from the valence-band top, the first cell alone gave (+1/−1) at 1.27 eV; (−1/−3) at 5.18 eV. A still larger cell might move (−1/−3) by up to as much again, either way.", "The level (+1/−1) takes more than one electron at once (negative U), and there the charge 0 lies 0.53 eV higher. The level (−1/−3) takes more than one electron at once (negative U), and there the charge −2 lies 0.31 eV higher.", "At a charge of −1, it has 8 O at 2.11 to 2.51 Å, where Hf had 8 O at 2.06 to 2.39 Å. At a charge of +1, it has 8 O at 2.09 to 2.58 Å, where Hf had 8 O at 2.06 to 2.39 Å, and one O atom has moved 1.2 Å towards the defect's site, and two O have formed a bond of 1.48 Å. At a charge of −3, it has 8 O at 2.48 to 2.60 Å, where Hf had 8 O at 2.06 to 2.39 Å.", "The search stops at a charge of −3, though the defect may have room for more electrons. So a level may be missing, and the formation energy too high where the Fermi level is high. Runs beyond it were made, but some didn't settle or moved atoms too far out for this cell.", "O₂ is taken as no richer than at 1000 K and 1 bar, and all else is at 0 K. With the Fermi level less than 3.39 eV below the conduction-band bottom its energy is below zero, so it would form until it had pushed the Fermi level back.", "HSE06 often makes so wide a gap too narrow, by a few tenths of an eV or, in the widest, by over 2 eV, so levels may lie further from one edge or both than is given, and one just inside the true gap may be missed. The edges' error also passes into the formation energies of charged states, and of those with a shallow or localised carrier.", "At a charge of +1, some of the holes are in a bond between the host's own O atoms. In r²SCAN the lowest such bond that we found in the perfect crystal, calculated likewise, has its own level (+2/0) 1.29 eV above the valence-band top. The defect's state in r²SCAN lies only 0.15 eV lower than it would with such holes in such bonds far away, so the level (+1/−1) is nearly the host's own.", "The chemical potentials rest on energies at 0 K in r²SCAN, by our DFT code, of the elements, the host and any competing phases, each relaxed within its symmetry and searched for lower magnetic states in small cells. Those phases were picked from lists of known and predicted crystals by earlier calculations and learned potentials' estimates, so one may have been missed. Unmeasured cells that seem to be only the host with a little of the guest weren't counted.", "Between the charges +1 and −1 this In's Bader charge changes by only 0.02 e, so the carriers that make that difference probably lie mostly on the host's atoms."], "on HSE06": ["Our DFT code then relaxed the perfect cell and six of the defect's structures in HSE06, on the same lattice. The perfect cell's atoms moved by up to 0.02 Å, which gained 0.04 eV, and the defect's structures were given the same moves beforehand. The valence-band top and the gap of 6.33 eV are HSE06's by our DFT code for the crystal's own cell, whose atoms were relaxed likewise, but on a k-mesh and with its symmetry kept. That narrowed the gap by 0.03 eV.", "At each structure's end our DFT code searched for a lower electronic state, with the net spin free. The atoms were held in that search, so it can miss a state that is lower only once they have moved. For the states that count it found none more than 0.03 eV lower.", "With r²SCAN, VASP also relaxed the states that are stable or nearly so in a larger supercell, of 144 atoms whose images lie 12.6 Å apart, and corrected them likewise. That changed their energies by −0.18 eV at +1, −0.11 eV at 0, +0.02 eV at −1, +0.08 eV at −2 and +0.26 eV at −3. HSE06 wasn't run in that cell, and its energies at those charges are given the same changes. A still larger cell might move a level by up to as much again, either way. Any other charge takes the change of the nearest one that was repeated.", "As the Fermi level rises through the gap, the defect's charge goes from +1 to −1, then −3. (+1/−1) lies 1.53 eV above the valence-band top and 4.81 eV below the conduction-band bottom. It takes more than one electron at once (negative U), and there the charge 0 lies 0.77 eV higher. (−1/−3) lies 5.46 eV above the valence-band top and 0.87 eV below the conduction-band bottom. It takes more than one electron at once (negative U), and there the charge −2 lies 0.36 eV higher.", "Counting from the valence-band top, the study from r²SCAN's energies, in HSE06's gap of 6.37 eV on r²SCAN's structure, has (+1/−1) at 1.37 eV; (−1/−3) at 5.30 eV.", "At a charge of −1, it has 8 O at 2.10 to 2.51 Å, where Hf had 8 O at 2.07 to 2.38 Å. At a charge of −3, it has 8 O at 2.48 to 2.60 Å, where Hf had 8 O at 2.07 to 2.38 Å.", "The defect's own relaxation in HSE06 gained 0.07 eV at +1, 0.03 eV at 0, 0.02 eV at −1, 0.01 eV at −2 and 0.02 eV at −3.", "The search stops at a charge of −3, though the defect may have room for more electrons. So a level may be missing where the Fermi level is high. Runs beyond it were made, but some didn't settle or moved atoms too far out for this cell.", "HSE06 often makes so wide a gap too narrow, by a few tenths of an eV or, in the widest, by over 2 eV, so levels may lie further from one edge or both than is given, and one just inside the true gap may be missed."], "on DD-RSH-CAM": ["Our DFT code then relaxed the perfect cell and six of the defect's structures in DD-RSH-CAM, on the same lattice. The perfect cell's atoms moved by up to 0.02 Å, which gained 0.02 eV, and the defect's structures were given the same moves beforehand. The valence-band top and the gap of 7.35 eV are DD-RSH-CAM's by our DFT code for the crystal's own cell, whose atoms were relaxed likewise, but on a k-mesh and with its symmetry kept. That narrowed the gap by 0.01 eV. DD-RSH-CAM's share of exact exchange falls from 100% at short range to 21% at long range, which is the inverse of the crystal's electronic permittivity, and is half way between at 0.3 Å. Where a band edge is made of d levels whose shell isn't full, DD-RSH-CAM's gap can be far too wide: by 1 to 3 eV in the monoxides from MnO to NiO (Liu et al., 2020, J. Phys.: Condens. Matter 32, 015502). In our tests it is 0.7 eV too wide in TiO₂, whose shell is empty, and in LiCoO₂, whose cobalt has no moment, it is 6.5 eV where HSE06 gives 4.2.", "At each structure's end our DFT code searched for a lower electronic state, with the net spin free. The atoms were held in that search, so it can miss a state that is lower only once they have moved. For the states that count it found none more than 0.03 eV lower.", "With r²SCAN, VASP also relaxed the states that are stable or nearly so in a larger supercell, of 144 atoms whose images lie 12.6 Å apart, and corrected them likewise. That changed their energies by −0.18 eV at +1, −0.11 eV at 0, +0.02 eV at −1, +0.08 eV at −2 and +0.26 eV at −3. DD-RSH-CAM wasn't run in that cell, and its energies at those charges are given the same changes. A still larger cell might move a level by up to as much again, either way. Any other charge takes the change of the nearest one that was repeated.", "As the Fermi level rises through the gap, the defect's charge goes from +1 to −1, then −3. (+1/−1) lies 2.20 eV above the valence-band top and 5.15 eV below the conduction-band bottom. It takes more than one electron at once (negative U), and there the charge 0 lies 0.73 eV higher. (−1/−3) lies 6.13 eV above the valence-band top and 1.22 eV below the conduction-band bottom. It takes more than one electron at once (negative U), and there the charge −2 lies 0.38 eV higher.", "Counting from the valence-band top, the study from r²SCAN's energies, in HSE06's gap of 6.4 eV, has (+1/−1) at 1.37 eV; (−1/−3) at 5.30 eV. That puts (+1/−1) 5.00 eV and (−1/−3) 1.06 eV below HSE06's conduction-band bottom.", "At a charge of −1, it has 8 O at 2.10 to 2.51 Å, where Hf had 8 O at 2.07 to 2.38 Å. At a charge of −3, it has 8 O at 2.49 to 2.60 Å, where Hf had 8 O at 2.07 to 2.38 Å.", "The defect's own relaxation in DD-RSH-CAM gained 0.09 eV at +1, 0.04 eV at 0, 0.02 eV at −1, 0.01 eV at −2 and 0.02 eV at −3.", "The search stops at a charge of −3, though the defect may have room for more electrons. So a level may be missing where the Fermi level is high. Runs beyond it were made, but some didn't settle or moved atoms too far out for this cell."]}, "run_times": ["HSE06 single point, with a search for lower states, in our DFT code (60 atoms): 285 s on 8 vCPUs (AMD EPYC).", "HSE06 relaxation, with a search for lower states, in our DFT code, 7 runs (60 atoms): 189 to 1,014 s each on 8 vCPUs (AMD EPYC, Intel Xeon).", "HSE06 band edges of the host in our DFT code (6 atoms): 10 s on 16 vCPUs (AMD EPYC).", "HSE06 relaxation of the host's own cell in our DFT code (6 atoms): 26 s on 8 vCPUs (Intel Xeon).", "HSE06 band edges of the host in our DFT code (6 atoms): 33 s on 8 vCPUs (Intel Xeon).", "DD-RSH-CAM single point, with a search for lower states, in our DFT code (60 atoms): 470 s on 8 vCPUs (AMD EPYC).", "DD-RSH-CAM relaxation, with a search for lower states, in our DFT code, 7 runs (60 atoms): 292 to 2,111 s each on 8 vCPUs (AMD EPYC, Intel Xeon).", "DD-RSH-CAM band edges of the host in our DFT code (6 atoms): 11 s on 16 vCPUs (AMD EPYC).", "DD-RSH-CAM relaxation of the host's own cell in our DFT code (6 atoms): 35 s on 8 vCPUs (AMD EPYC).", "DD-RSH-CAM band edges of the host in our DFT code (6 atoms): 24 s on 8 vCPUs (AMD EPYC).", "HSE06 single point of a reference in our DFT code, 2 runs (1 to 2 atoms): 26 to 61 s each on 8 vCPUs (AMD EPYC).", "r²SCAN single point, with a search for lower states, in our DFT code, 4 runs (60 atoms): 46 to 87 s each on 8 vCPUs (AMD EPYC, Intel Xeon).", "r²SCAN single point of a reference in our DFT code, 2 runs (1 to 2 atoms): 4 to 7 s each on 8 vCPUs (AMD EPYC).", "G₀W₀ of the host in our DFT code (6 atoms): 6 s on 16 vCPUs (AMD EPYC).", "G₀W₀ of a doped supercell in our DFT code, 2 runs (60 atoms): 130 to 305 s each on 16 vCPUs (Intel Xeon)."]}